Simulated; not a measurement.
{"formula": "CaRhSi", "space_group": "P2_1/c", "property": "electric field gradients and quadrupole couplings", "method": {"name": "r²SCAN", "program": "dft", "known_error": "In our tests on 74 crystals, 83 quadrupole couplings of various elements lay typically 10% from the measured ones, and within 25% four times in five, though small ones can be far off."}, "notes": ["The gradients are for atoms at rest. Vzz is the tensor's principal value of largest size. A coupling is the size of eQVzz/h, for the isotope's tabulated quadrupole moment Q (Stone, IAEA, INDC(NDS)-0833, 2021)."], "caution": "Some of these results are doubtful; see the notes after them.", "values": {"sites": {"Ca": {"Vzz_1e21_V_per_m2": 1.14, "asymmetry": 0.97, "Vzz_axis": "towards a neighbouring Rh", "isotope": "43Ca", "quadrupole_coupling_size_MHz": 1.12, "highest_NQR_line_MHz": 0.216}, "Rh": {"Vzz_1e21_V_per_m2": -6.2, "asymmetry": 0.66}, "Si": {"Vzz_1e21_V_per_m2": -3.71, "asymmetry": 0.8}}}, "structure": {"cell": {"a": 5.827, "b": 5.694, "c": 7.593, "beta": 114.38}, "sites": [["Ca", "4e", 0.2007, 0.1303, 0.3855], ["Rh", "4e", 0.3927, 0.6118, 0.3068], ["Si", "4e", 0.2378, 0.6269, 0.5437]], "relaxed_in": "r²SCAN", "starting_structure": "a calculated one from the Alexandria database"}, "ground_state": {"method": "r²SCAN", "program": "dft", "energy_above_hull_meV_per_atom": 50, "magnetic_order": "none"}, "notes_on_the_results": {"notes": ["At Rh and Si, a coarser mesh of k-points may change the gradient by up to a quarter, or by 0.04 × 10²¹ V/m² where it is small.", "Where the asymmetry is near 1, Vzz's sign and axis say little.", "The remaining notes are on the crystal's structure and ground state.", "Another structure of this formula, one built by analogy with a form of CaCoSi, in space group P4/nmm, lies 38 meV per atom below the crystal."]}, "run_times": {"this_property": ["r²SCAN single point with electric field gradients, 2 runs (12 atoms): 14 s (420 k-points) and 33 s (840 k-points) on 16 vCPUs (Intel Xeon)."]}}